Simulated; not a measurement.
{"material": "amorphous B₃₅Si₃₃Al₃₂ oxynitride with 38% N", "nominal_atomic_percent": {"Al": 13.34, "B": 14.59, "N": 22.16, "O": 36.16, "Si": 13.75}, "how_its_cells_were_made": "The learned potential PET-MAD-S 1.6 cooled 6 melts of about 102 atoms (starting temperature 3600 to 4400 K) at 100 to 120 K/ps, with its pressure corrected to DFT's, to 45% of their starting temperature, and then to 300 K in a few ps. VASP, in r²SCAN+rVV10 without spin, then relaxed each glass's atoms and volume at 0 K. Springs kept the hot anions from pairing. So fast a quench leaves more disorder than a real glass has, and the composition may really crystallise or unmix.", "caution": "Some of these results are doubtful; see the notes after them.", "cell": "Number 3 of 6. One cell's values scatter about the glass's.", "atoms_in_the_cell": {"Al": 14, "B": 15, "N": 23, "O": 37, "Si": 14}, "structure": {"method": "A learned potential's quench, last relaxed in r²SCAN+rVV10 by our DFT code.", "cubic_cell_side_angstrom": 10.649, "positions_angstrom": {"Al": [[4.26, 5.19, 0.85], [5.03, 1.43, 5.98], [6.53, 7.05, 0.87], [7.99, 8.53, 5.42], [1.37, 5.13, 5.98], [1.28, 6.95, 1.53], [9.19, 9.51, 8.16], [3.58, 7.07, 5.99], [2.54, 8.04, 7.94], [8.71, 10.18, 2.8], [2.18, 4.45, 2.59], [2.02, 9.8, 2.36], [4.89, 9.11, 6.79], [1.3, 0.14, 7.88]], "B": [[5.5, 4.33, 6.87], [10.38, 8.91, 1.24], [4.1, 10.18, 3.87], [2.24, 9.88, 5.39], [9.23, 6.99, 7.82], [5.67, 7.15, 4.73], [0.3, 7.67, 9.59], [8.25, 1.68, 1.36], [5.99, 9.48, 4.16], [2.52, 9.96, 10.21], [7.19, 2.73, 7.23], [9.2, 3.73, 9.97], [4.89, 3.53, 3.23], [6.47, 3.59, 1.39], [2.47, 2.29, 7.08]], "N": [[6.28, 3.83, 2.86], [6.05, 8.39, 5.34], [5.89, 2.95, 6.72], [9.95, 2.89, 9.04], [2.22, 5.46, 0.98], [4.89, 9.22, 3.12], [8.51, 7.11, 6.57], [1.02, 10.31, 6.09], [7.7, 6.23, 2.1], [5.6, 0.03, 7.24], [3.93, 5.64, 9.69], [3.09, 8.94, 6.18], [2.22, 9.6, 8.95], [1.73, 1.89, 8.22], [10.07, 7.99, 8.47], [6.13, 5.23, 7.81], [2.69, 10.33, 4.03], [4.4, 2.84, 4.36], [7.68, 1.58, 7.97], [0.27, 8.0, 0.3], [4.42, 7.51, 7.72], [2.46, 8.0, 2.39], [8.02, 0.28, 1.27]], "O": [[5.96, 0.45, 10.03], [2.79, 10.29, 0.75], [10.16, 0.31, 8.47], [1.11, 2.38, 0.26], [8.47, 4.87, 4.34], [2.38, 4.89, 4.4], [10.59, 6.36, 2.49], [6.41, 6.09, 4.49], [3.91, 4.08, 2.33], [9.85, 4.13, 0.48], [7.32, 2.6, 1.02], [0.34, 9.97, 1.8], [10.39, 5.32, 5.82], [7.92, 4.09, 9.72], [9.49, 2.01, 1.85], [9.01, 5.84, 8.52], [7.41, 9.62, 3.92], [2.24, 3.54, 6.37], [4.89, 6.74, 1.72], [9.01, 7.37, 4.24], [0.83, 3.43, 2.64], [7.71, 9.83, 9.14], [6.63, 8.77, 0.83], [3.35, 1.5, 6.49], [8.14, 3.76, 7.14], [2.09, 6.51, 6.69], [4.38, 4.9, 6.17], [9.75, 0.1, 4.07], [1.52, 4.38, 9.12], [9.85, 1.65, 6.34], [1.55, 6.95, 9.23], [8.94, 9.79, 6.37], [4.29, 6.98, 4.32], [9.2, 8.55, 1.99], [6.33, 6.8, 9.81], [5.17, 0.12, 4.63], [5.75, 4.31, 0.53]], "Si": [[0.98, 2.87, 9.35], [9.13, 6.99, 2.61], [5.18, 6.34, 8.77], [7.73, 4.85, 8.31], [3.47, 3.88, 5.22], [9.39, 1.75, 7.92], [7.03, 10.13, 0.17], [10.12, 0.19, 5.61], [0.02, 3.0, 1.35], [4.05, 7.78, 2.74], [6.58, 0.38, 8.49], [9.06, 6.03, 5.36], [7.19, 5.16, 3.37], [2.29, 5.57, 9.89]]}}, "density": {"method": "The volume that VASP's r²SCAN+rVV10 gave after the learned potential's quench.", "known_error": "It was 4% from the measured density (root mean square) in 45 oxide glasses and dense films.", "g_per_cm3": 2.54}, "thermal_conductivity": {"method": "Calculated by the harmonic theory of Allen and Feldman, in r²SCAN+rVV10 without spin, by our plane-wave PAW DFT code. That relaxed the cell's atoms again at its volume, to 0.003 eV/Å, and found its force constants by perturbation theory, at 500 eV and Γ. They were interpolated to 4×4×4 wavevectors, with the long-ranged forces of the Born charges. A mode's diffusivity sums its couplings to the others by the heat flux, and we gave that sum's delta function a Gaussian's standard deviation of 1.8 meV, which is four spacings of the lower half of the modes. The modes have Bose–Einstein statistics, and the structure is frozen at every temperature. Anharmonicity, the long free paths of sound waves, any electrons' heat and a film's interfaces are left out.", "known_error": "It usually reads low, and it failed its check on films. For about 55 bulk oxide glasses at room temperature, it gave a median 0.8 of the measured value, and 0.65 to 1.1 for eight in ten. About a quarter of those were measured as diffusivities, which we multiplied by our own heat capacities. For 19 oxide and nitride films the median was 0.8 too, but that range was 0.5 to 1.6, and it predicted the changes between one laboratory's films no better than assuming none. In–Zn and In–Ga–Zn oxides read 0.45 to 0.75, and no oxide of Hf or Zr could be checked. Other temperatures are nearly unchecked, and the cold values can be much lower still, as Si₃N₄'s was at 100 K.", "at_300_k_w_per_m_k": 0.98, "along_x_y_and_z_at_300_k_w_per_m_k": [1.13, 0.824, 0.989], "by_temperature_w_per_m_k": {"100 K": 0.411, "150 K": 0.619, "200 K": 0.775, "250 K": 0.892, "300 K": 0.98, "400 K": 1.1, "500 K": 1.18, "600 K": 1.22}}, "dielectric_response": {"method": "Perturbation theory in r²SCAN+rVV10 by our DFT code, on a shifted 2×2×2 mesh, with the ions' part from the harmonic modes at Γ. One soft mode can dominate that part in a cell.", "known_error": "These weren't themselves checked against measurements. In 356 oxide cells both constants were a median 2% above those of a method in VASP, whose static constant erred by about 25% against measured oxides. That one was 1.6 to 1.8 times too high for five of nine films with much La or Zr, and only 0.4 to 0.6 of the four highest measured constants, those of Nb₂O₅, SrTa₂O₆, LaLuO₃ and a bismuth borate.", "electronic_dielectric_constant": 2.89, "static_dielectric_constant": 6.01, "mean_born_charges_e": {"Al": 2.76, "B": 2.07, "N": -2.08, "O": -1.78, "Si": 3.15}}, "notes_on_the_results": {"caution": ["In this cell, as last relaxed in r²SCAN+rVV10 by our DFT code, boron has only two neighbours within 2 Å at 1 of 15 sites. The learned potential's fast quench often leaves such atoms, which a real glass needn't have. In r²SCAN+rVV10, cells with them typically have a harmonic mode at 1,800 to 2,100 cm⁻¹, which cells without them lack."]}, "run_times": ["r²SCAN+rVV10 relaxation, perturbation theory with a field and Allen–Feldman sums in our DFT code (103 atoms): 350 s on 16 vCPUs (AMD EPYC)."]}